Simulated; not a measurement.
{"material": "amorphous Hf₀.₉Si₀.₁O₂ on 4H-SiC", "family": "amorphous insulators on GaN and silicon carbide", "design": {"channel": "4H-SiC", "host": "Hf", "guest": "Si", "share": 0.1, "nitrogen": 0}, "what": "one periodic stack of amorphous Hf₀.₉Si₀.₁O₂ and 4H-SiC(0001), with two interfaces", "formula": "Hf28C120H24O74Si123", "method": "Quenched from the melt with the learned potential PET-MAD, and partly relaxed in r²SCAN with the channel's inner planes held. The barriers use this stack's line-up, HSE06 edges for the channel, and dielectric-dependent PBE0 edges for the vibrating glass. The channel is two mirrored halves, whose backs are capped with hydrogen and face each other across a gap.", "check_against_measurements": {"summary": "Barriers for holes were compared with 18 photoemission values from three groups, mostly of simple oxides on GaN. A change of insulator within one group's values was 0.63 eV off, against 1.03 eV for predicting no change, but among the metal oxides alone it was hardly better than predicting no change. Barriers for electrons failed the same check (1.6 eV off, no better than no change), and oxynitrides, the interface's own dipole and the other properties are unchecked.", "properties": {"barrier for holes": {"bar": "missed, with an error in a change of 0.63 eV, where 0.5 was allowed and predicting no change gives 1.03", "least_change_taken_as_resolved": "0.65 eV"}}, "failed": {"barrier for electrons": "an error in a change of 1.63 eV, against a bar of 0.50 and 1.60 for predicting no change"}}, "known_limit": "Against 12 measured cases on GaN and SiC, ten of this method's conduction edges were within about 0.8 eV, as often high as low. MgO's was about 3 eV too low, and that of an oxide of Al and Ti 1.5 eV too high. So a change in the barrier for electrons between insulators was no better than predicting none.", "caveats": ["By our own rule, a cell is partly crystallised if its cations' strongest Bragg peak is over half a perfect crystal's. Glassy ones have 0.15 to 0.4 of it, and some lie between.", "The hybrid's gaps of these glasses can miss those of real films by about 2 eV either way. Silica's is 9.9 eV against a measured 8.9 (Afanas'ev and Stesmans, 2000), and MgO's barriers on GaN are 2.3 eV for holes and 0.1 for electrons, against a measured 1.2 and 2.8 (Supardan and colleagues, 2019)."], "against_photoemission": "This very pair wasn't compared. In the check's HfO₂ on 4H-SiC, the insulator's conduction edge over the channel's valence edge is 0.23 eV above one group's measured value, and the barrier for holes is 0.57 eV above one group's measured value. This design may miss by another amount.", "quench_ps": 13.8, "partly_crystallised": false, "strongest_bragg_peak_of_the_cations": 0.489, "barriers_ev": {"electrons": 1.241, "holes": 2.101}, "r2scan_gap_at_one_k_point_ev": 2.52, "largest_force_left_ev_angstrom": 0.102, "structure_from_learned_potential": {"lattice_angstrom": [[9.228, 5.328, 0.0], [-9.228, 5.328, 0.0], [0.0, 0.0, 43.65]], "sites_fractional": [["Si", 0.9987, 0.4982, 0.6279], ["Si", 0.1703, 0.8361, 0.6264], ["Si", 0.0014, 0.9968, 0.6271], ["Si", 0.1698, 0.3348, 0.6282], ["Si", 0.3307, 0.6619, 0.6298], ["Si", 0.3335, 0.1659, 0.6246], ["Si", 0.4996, 0.4981, 0.6286], ["Si", 0.6655, 0.835, 0.6292], ["Si", 0.4973, 0.9986, 0.6265], ["Si", 0.6685, 0.3317, 0.6281], ["Si", 0.8332, 0.6669, 0.6282], ["Si", 0.8391, 0.165, 0.627], ["C", 0.1667, 0.6659, 0.6144], ["C", 0.3343, 0.9995, 0.6112], ["C", 0.166, 0.167, 0.6129], ["C", 0.3345, 0.5001, 0.6137], ["C", 0.4968, 0.8307, 0.6144], ["C", 0.5027, 0.334, 0.6135], ["C", 0.6656, 0.6671, 0.6146], ["C", 0.834, 0.997, 0.6134], ["C", 0.6683, 0.1638, 0.6139], ["C", 0.8332, 0.4997, 0.6137], ["C", 0.0018, 0.8316, 0.6131], ["C", 0.0028, 0.3344, 0.6133], ["Si", 0.1667, 0.6664, 0.5705], ["Si", 0.3334, 0.9995, 0.5689], ["Si", 0.1661, 0.167, 0.5698], ["Si", 0.3335, 0.5003, 0.5704], ["Si", 0.4992, 0.8324, 0.5706], ["Si", 0.5009, 0.3341, 0.5701], ["Si", 0.6662, 0.6669, 0.5708], ["Si", 0.8331, 0.9992, 0.5702], ["Si", 0.6669, 0.1661, 0.5702], ["Si", 0.8333, 0.5, 0.5704], ["Si", 0.0002, 0.8329, 0.5699], ["Si", 0.0007, 0.3337, 0.5701], ["C", 0.1667, 0.5, 0.5558], ["C", 0.3333, 0.8333, 0.5558], ["C", 0.1667, 1.0, 0.5558], ["C", 0.3333, 0.3333, 0.5558], ["C", 0.5, 0.6667, 0.5558], ["C", 0.5, 0.1667, 0.5558], ["C", 0.6667, 0.5, 0.5558], ["C", 0.8333, 0.8333, 0.5558], ["C", 0.6667, 1.0, 0.5558], ["C", 0.8333, 0.3333, 0.5558], ["C", 0.0, 0.6667, 0.5558], ["C", 0.0, 0.1667, 0.5558], ["Si", 0.1667, 0.5, 0.5125], ["Si", 0.3333, 0.8333, 0.5125], ["Si", 0.1667, 1.0, 0.5125], ["Si", 0.3333, 0.3333, 0.5125], ["Si", 0.5, 0.6667, 0.5125], ["Si", 0.5, 0.1667, 0.5125], ["Si", 0.6667, 0.5, 0.5125], ["Si", 0.8333, 0.8333, 0.5125], ["Si", 0.6667, 1.0, 0.5125], ["Si", 0.8333, 0.3333, 0.5125], ["Si", 0.0, 0.6667, 0.5125], ["Si", 0.0, 0.1667, 0.5125], ["C", 0.1667, 0.6667, 0.498], ["C", 0.3333, 0.0, 0.498], ["C", 0.1667, 0.1667, 0.498], ["C", 0.3333, 0.5, 0.498], ["C", 0.5, 0.8333, 0.498], ["C", 0.5, 0.3333, 0.498], ["C", 0.6667, 0.6667, 0.498], ["C", 0.8333, 0.0, 0.498], ["C", 0.6667, 0.1667, 0.498], ["C", 0.8333, 0.5, 0.498], ["C", 0.0, 0.8333, 0.498], ["C", 0.0, 0.3333, 0.498], ["Si", 0.1667, 0.6667, 0.4548], ["Si", 0.3333, 0.0, 0.4548], ["Si", 0.1667, 0.1667, 0.4548], ["Si", 0.3333, 0.5, 0.4548], ["Si", 0.5, 0.8333, 0.4548], ["Si", 0.5, 0.3333, 0.4548], ["Si", 0.6667, 0.6667, 0.4548], ["Si", 0.8333, 0.0, 0.4548], ["Si", 0.6667, 0.1667, 0.4548], ["Si", 0.8333, 0.5, 0.4548], ["Si", 0.0, 0.8333, 0.4548], ["Si", 0.0, 0.3333, 0.4548], ["C", 1.0, 0.5, 0.4405], ["C", 0.1667, 0.8333, 0.4405], ["C", 0.0, 0.0, 0.4405], ["C", 0.1667, 0.3333, 0.4405], ["C", 0.3333, 0.6667, 0.4405], ["C", 0.3333, 0.1667, 0.4405], ["C", 0.5, 0.5, 0.4405], ["C", 0.6667, 0.8333, 0.4405], ["C", 0.5, 1.0, 0.4405], ["C", 0.6667, 0.3333, 0.4405], ["C", 0.8333, 0.6667, 0.4405], ["C", 0.8333, 0.1667, 0.4405], ["Si", 1.0, 0.5, 0.3971], ["Si", 0.1667, 0.8333, 0.3971], ["Si", 0.0, 0.0, 0.3971], ["Si", 0.1667, 0.3333, 0.3971], ["Si", 0.3333, 0.6667, 0.3971], ["Si", 0.3333, 0.1667, 0.3971], ["Si", 0.5, 0.5, 0.3971], ["Si", 0.6667, 0.8333, 0.3971], ["Si", 0.5, 1.0, 0.3971], ["Si", 0.6667, 0.3333, 0.3971], ["Si", 0.8333, 0.6667, 0.3971], ["Si", 0.8333, 0.1667, 0.3971], ["C", 0.1667, 0.6667, 0.3826], ["C", 0.3333, 0.0, 0.3826], ["C", 0.1667, 0.1667, 0.3826], ["C", 0.3333, 0.5, 0.3826], ["C", 0.5, 0.8333, 0.3826], ["C", 0.5, 0.3333, 0.3826], ["C", 0.6667, 0.6667, 0.3826], ["C", 0.8333, 0.0, 0.3826], ["C", 0.6667, 0.1667, 0.3826], ["C", 0.8333, 0.5, 0.3826], ["C", 0.0, 0.8333, 0.3826], ["C", 0.0, 0.3333, 0.3826], ["H", 0.1667, 0.6667, 0.3581], ["H", 0.3333, 0.0, 0.3581], ["H", 0.1667, 0.1667, 0.3581], ["H", 0.3333, 0.5, 0.3581], ["H", 0.5, 0.8333, 0.3581], ["H", 0.5, 0.3333, 0.3581], ["H", 0.6667, 0.6667, 0.3581], ["H", 0.8333, 0.0, 0.3581], ["H", 0.6667, 0.1667, 0.3581], ["H", 0.8333, 0.5, 0.3581], ["H", 0.0, 0.8333, 0.3581], ["H", 0.0, 0.3333, 0.3581], ["Si", 0.0033, 0.5061, 0.9994], ["Si", 0.1659, 0.8388, 0.9996], ["Si", 0.9987, 0.0062, 0.9982], ["Si", 0.1659, 0.3386, 0.0006], ["Si", 0.3328, 0.6727, 0.0018], ["Si", 0.3292, 0.172, 0.9994], ["Si", 0.4975, 0.5015, 0.9998], ["Si", 0.6594, 0.8325, 0.9988], ["Si", 0.5016, 0.0078, 0.9997], ["Si", 0.6652, 0.3377, 0.9975], ["Si", 0.8327, 0.6691, 0.9996], ["Si", 0.8311, 0.1692, 0.0002], ["C", 0.1654, 0.6724, 0.0149], ["C", 0.3325, 0.005, 0.0134], ["C", 0.1642, 0.1708, 0.0143], ["C", 0.3328, 0.5037, 0.0147], ["C", 0.4994, 0.8398, 0.0146], ["C", 0.4984, 0.3351, 0.0137], ["C", 0.6656, 0.6686, 0.0136], ["C", 0.8299, 1.0, 0.0131], ["C", 0.6663, 0.1726, 0.0141], ["C", 0.8337, 0.5024, 0.0133], ["C", 0.9986, 0.838, 0.0132], ["C", 0.9993, 0.3374, 0.0139], ["Si", 0.166, 0.6677, 0.0579], ["Si", 0.3333, 0.0009, 0.0573], ["Si", 0.1663, 0.1674, 0.0576], ["Si", 0.3333, 0.5002, 0.0578], ["Si", 0.5004, 0.835, 0.0577], ["Si", 0.4998, 0.3333, 0.0572], ["Si", 0.6667, 0.6671, 0.0573], ["Si", 0.8326, 0.9995, 0.057], ["Si", 0.6665, 0.168, 0.0574], ["Si", 0.8333, 0.5, 0.0571], ["Si", 0.9996, 0.8342, 0.0572], ["Si", 0.9998, 0.3342, 0.0575], ["C", 0.1667, 0.5, 0.072], ["C", 0.3333, 0.8333, 0.072], ["C", 0.1667, 1.0, 0.072], ["C", 0.3333, 0.3333, 0.072], ["C", 0.5, 0.6667, 0.072], ["C", 0.5, 0.1667, 0.072], ["C", 0.6667, 0.5, 0.072], ["C", 0.8333, 0.8333, 0.072], ["C", 0.6667, 1.0, 0.072], ["C", 0.8333, 0.3333, 0.072], ["C", 0.0, 0.6667, 0.072], ["C", 0.0, 0.1667, 0.072], ["Si", 0.1667, 0.5, 0.1154], ["Si", 0.3333, 0.8333, 0.1154], ["Si", 0.1667, 1.0, 0.1154], ["Si", 0.3333, 0.3333, 0.1154], ["Si", 0.5, 0.6667, 0.1154], ["Si", 0.5, 0.1667, 0.1154], ["Si", 0.6667, 0.5, 0.1154], ["Si", 0.8333, 0.8333, 0.1154], ["Si", 0.6667, 1.0, 0.1154], ["Si", 0.8333, 0.3333, 0.1154], ["Si", 0.0, 0.6667, 0.1154], ["Si", 0.0, 0.1667, 0.1154], ["C", 0.1667, 0.6667, 0.1298], ["C", 0.3333, 0.0, 0.1298], ["C", 0.1667, 0.1667, 0.1298], ["C", 0.3333, 0.5, 0.1298], ["C", 0.5, 0.8333, 0.1298], ["C", 0.5, 0.3333, 0.1298], ["C", 0.6667, 0.6667, 0.1298], ["C", 0.8333, 0.0, 0.1298], ["C", 0.6667, 0.1667, 0.1298], ["C", 0.8333, 0.5, 0.1298], ["C", 0.0, 0.8333, 0.1298], ["C", 0.0, 0.3333, 0.1298], ["Si", 0.1667, 0.6667, 0.1731], ["Si", 0.3333, 0.0, 0.1731], ["Si", 0.1667, 0.1667, 0.1731], ["Si", 0.3333, 0.5, 0.1731], ["Si", 0.5, 0.8333, 0.1731], ["Si", 0.5, 0.3333, 0.1731], ["Si", 0.6667, 0.6667, 0.1731], ["Si", 0.8333, 0.0, 0.1731], ["Si", 0.6667, 0.1667, 0.1731], ["Si", 0.8333, 0.5, 0.1731], ["Si", 0.0, 0.8333, 0.1731], ["Si", 0.0, 0.3333, 0.1731], ["C", 1.0, 0.5, 0.1873], ["C", 0.1667, 0.8333, 0.1873], ["C", 0.0, 0.0, 0.1873], ["C", 0.1667, 0.3333, 0.1873], ["C", 0.3333, 0.6667, 0.1873], ["C", 0.3333, 0.1667, 0.1873], ["C", 0.5, 0.5, 0.1873], ["C", 0.6667, 0.8333, 0.1873], ["C", 0.5, 1.0, 0.1873], ["C", 0.6667, 0.3333, 0.1873], ["C", 0.8333, 0.6667, 0.1873], ["C", 0.8333, 0.1667, 0.1873], ["Si", 1.0, 0.5, 0.2307], ["Si", 0.1667, 0.8333, 0.2307], ["Si", 0.0, 0.0, 0.2307], ["Si", 0.1667, 0.3333, 0.2307], ["Si", 0.3333, 0.6667, 0.2307], ["Si", 0.3333, 0.1667, 0.2307], ["Si", 0.5, 0.5, 0.2307], ["Si", 0.6667, 0.8333, 0.2307], ["Si", 0.5, 1.0, 0.2307], ["Si", 0.6667, 0.3333, 0.2307], ["Si", 0.8333, 0.6667, 0.2307], ["Si", 0.8333, 0.1667, 0.2307], ["C", 0.1667, 0.6667, 0.2452], ["C", 0.3333, 0.0, 0.2452], ["C", 0.1667, 0.1667, 0.2452], ["C", 0.3333, 0.5, 0.2452], ["C", 0.5, 0.8333, 0.2452], ["C", 0.5, 0.3333, 0.2452], ["C", 0.6667, 0.6667, 0.2452], ["C", 0.8333, 0.0, 0.2452], ["C", 0.6667, 0.1667, 0.2452], ["C", 0.8333, 0.5, 0.2452], ["C", 0.0, 0.8333, 0.2452], ["C", 0.0, 0.3333, 0.2452], ["H", 0.1667, 0.6667, 0.2697], ["H", 0.3333, 0.0, 0.2697], ["H", 0.1667, 0.1667, 0.2697], ["H", 0.3333, 0.5, 0.2697], ["H", 0.5, 0.8333, 0.2697], ["H", 0.5, 0.3333, 0.2697], ["H", 0.6667, 0.6667, 0.2697], ["H", 0.8333, 0.0, 0.2697], ["H", 0.6667, 0.1667, 0.2697], ["H", 0.8333, 0.5, 0.2697], ["H", 0.0, 0.8333, 0.2697], ["H", 0.0, 0.3333, 0.2697], ["O", 0.9621, 0.5115, 0.7826], ["O", 0.5329, 0.1649, 0.9079], ["O", 0.4455, 0.1867, 0.8322], ["Hf", 0.1341, 0.6513, 0.6975], ["O", 0.3273, 0.6706, 0.9649], ["O", 0.8365, 0.678, 0.665], ["O", 0.345, 0.0729, 0.7142], ["O", 0.164, 0.8445, 0.9612], ["O", 0.0475, 0.7555, 0.7165], ["O", 0.2011, 0.9239, 0.8462], ["O", 0.2376, 0.0932, 0.9039], ["Hf", 0.0004, 0.3707, 0.7578], ["O", 0.6535, 0.0967, 0.7125], ["O", 0.1788, 0.3355, 0.6659], ["Hf", 0.9187, 0.1789, 0.8665], ["O", 0.7635, 0.0114, 0.8475], ["Hf", 0.5856, 0.8651, 0.8321], ["Hf", 0.3825, 0.5077, 0.874], ["O", 0.3297, 0.1446, 0.6614], ["O", 0.4616, 0.439, 0.7387], ["O", 0.3225, 0.3915, 0.8353], ["O", 0.1825, 0.5535, 0.7323], ["Hf", 0.8915, 0.4544, 0.8733], ["O", 0.0114, 0.027, 0.9609], ["Si", 0.3336, 0.0151, 0.6805], ["Hf", 0.5774, 0.6439, 0.7616], ["O", 0.6638, 0.7784, 0.799], ["O", 0.0466, 0.8036, 0.8966], ["O", 0.8078, 0.222, 0.77], ["Hf", 0.2243, 0.7699, 0.8728], ["O", 0.029, 0.5249, 0.9612], ["O", 0.7278, 0.2578, 0.8598], ["Hf", 0.7776, 0.4882, 0.7594], ["O", 0.8967, 0.8244, 0.8432], ["O", 0.3113, 0.1677, 0.9613], ["Hf", 0.2106, 0.527, 0.9343], ["O", 0.8767, 0.2702, 0.9039], ["O", 0.9915, 0.0801, 0.896], ["Hf", 0.3678, 0.2189, 0.7483], ["O", 0.4234, 0.8919, 0.8506], ["Hf", 0.0013, 0.6766, 0.9333], ["O", 0.6023, 0.295, 0.7509], ["Si", 0.1947, 0.2731, 0.8133], ["O", 0.2453, 0.7565, 0.7962], ["O", 0.0965, 0.5825, 0.9038], ["O", 0.971, 0.2721, 0.7169], ["Hf", 0.6035, 0.0965, 0.7601], ["O", 0.5581, 0.9926, 0.8013], ["O", 0.1957, 0.8566, 0.6651], ["O", 0.3191, 0.651, 0.6678], ["O", 0.3179, 0.8567, 0.911], ["O", 0.862, 0.1732, 0.6644], ["Hf", 0.1427, 0.1771, 0.9307], ["O", 0.6623, 0.3455, 0.96], ["O", 0.0775, 0.1492, 0.8372], ["Hf", 0.6412, 0.5085, 0.9315], ["O", 0.6693, 0.544, 0.7899], ["O", 0.3889, 0.6104, 0.7778], ["O", 0.2154, 0.3761, 0.9042], ["O", 0.0044, 0.9914, 0.6644], ["Hf", 0.6959, 0.1362, 0.9286], ["Hf", 0.8924, 0.7883, 0.7042], ["Hf", 0.3613, 0.4688, 0.7001], ["O", 0.1664, 0.3457, 0.962], ["O", 0.9982, 0.4968, 0.6659], ["O", 0.0313, 0.6254, 0.8458], ["O", 0.4984, 0.6739, 0.717], ["O", 0.8865, 0.4544, 0.7241], ["O", 0.1207, 0.3632, 0.7943], ["Hf", 0.1284, 0.549, 0.8194], ["O", 0.229, 0.252, 0.7174], ["Hf", 0.3348, 0.7382, 0.758], ["Hf", 0.7199, 0.6557, 0.8315], ["O", 0.3911, 0.0524, 0.7709], ["O", 0.5074, 0.0268, 0.9616], ["Hf", 0.0365, 0.1498, 0.696], ["O", 0.4991, 0.4981, 0.9625], ["O", 0.82, 0.5149, 0.911], ["O", 0.6568, 0.8514, 0.6663], ["O", 0.3311, 0.817, 0.7128], ["Hf", 0.0587, 0.9624, 0.8685], ["Hf", 0.5603, 0.2833, 0.8674], ["O", 0.4713, 0.9943, 0.6653], ["O", 0.2763, 0.6148, 0.8533], ["Hf", 0.5369, 0.8732, 0.7], ["Si", 0.593, 0.7806, 0.9255], ["O", 0.7243, 0.4895, 0.8526], ["O", 0.8362, 0.6603, 0.9614], ["O", 0.4858, 0.4857, 0.6661], ["O", 0.6812, 0.3239, 0.665], ["O", 0.6439, 0.9428, 0.9117], ["O", 0.5492, 0.8847, 0.7481], ["O", 0.2515, 0.2135, 0.7853], ["O", 0.6825, 0.7019, 0.9149], ["Hf", 0.803, 0.2868, 0.694], ["Hf", 0.3685, 0.9902, 0.816], ["O", 0.7587, 0.6481, 0.736], ["O", 0.5038, 0.4173, 0.8935], ["O", 0.0058, 0.3743, 0.8472], ["O", 0.921, 0.973, 0.7204], ["O", 0.5652, 0.6755, 0.8534], ["Hf", 0.3493, 0.0277, 0.9324], ["O", 0.8244, 0.1671, 0.9632], ["O", 0.4235, 0.6555, 0.9124], ["O", 0.6316, 0.8171, 0.962]]}, "structure_after_r2scan": {"lattice_angstrom": [[9.228, 5.328, 0.0], [-9.228, 5.328, 0.0], [0.0, 0.0, 43.65]], "sites_fractional": [["Si", 0.9985, 0.496, 0.6277], ["Si", 0.1686, 0.833, 0.6266], ["Si", 0.0005, 0.9946, 0.6271], ["Si", 0.1687, 0.3321, 0.6289], ["Si", 0.3306, 0.6602, 0.6299], ["Si", 0.333, 0.1637, 0.6255], ["Si", 0.4983, 0.4961, 0.6295], ["Si", 0.6653, 0.833, 0.6294], ["Si", 0.4966, 0.9963, 0.6268], ["Si", 0.6684, 0.33, 0.6286], ["Si", 0.8329, 0.6646, 0.6285], ["Si", 0.8384, 0.1634, 0.6271], ["C", 0.1664, 0.6642, 0.6145], ["C", 0.3334, 0.9977, 0.6117], ["C", 0.1661, 0.1651, 0.6134], ["C", 0.3335, 0.4979, 0.6142], ["C", 0.4969, 0.8293, 0.6146], ["C", 0.5019, 0.332, 0.6142], ["C", 0.6651, 0.6651, 0.6151], ["C", 0.8334, 0.9956, 0.6135], ["C", 0.6673, 0.162, 0.6142], ["C", 0.8327, 0.4977, 0.6138], ["C", 0.0009, 0.8296, 0.6132], ["C", 0.0022, 0.3321, 0.6134], ["Si", 0.1667, 0.6661, 0.5705], ["Si", 0.3333, 0.9993, 0.5692], ["Si", 0.1663, 0.1668, 0.5701], ["Si", 0.3333, 0.4997, 0.5707], ["Si", 0.4992, 0.8321, 0.5707], ["Si", 0.5008, 0.3338, 0.5705], ["Si", 0.666, 0.6663, 0.571], ["Si", 0.833, 0.9989, 0.5703], ["Si", 0.6667, 0.1656, 0.5704], ["Si", 0.833, 0.4996, 0.5705], ["Si", 0.0001, 0.8325, 0.57], ["Si", 0.0008, 0.3333, 0.5702], ["C", 0.1667, 0.5, 0.5558], ["C", 0.3333, 0.8333, 0.5558], ["C", 0.1667, 1.0, 0.5558], ["C", 0.3333, 0.3333, 0.5558], ["C", 0.5, 0.6667, 0.5558], ["C", 0.5, 0.1667, 0.5558], ["C", 0.6667, 0.5, 0.5558], ["C", 0.8333, 0.8333, 0.5558], ["C", 0.6667, 1.0, 0.5558], ["C", 0.8333, 0.3333, 0.5558], ["C", 0.0, 0.6667, 0.5558], ["C", 0.0, 0.1667, 0.5558], ["Si", 0.1667, 0.5, 0.5125], ["Si", 0.3333, 0.8333, 0.5125], ["Si", 0.1667, 1.0, 0.5125], ["Si", 0.3333, 0.3333, 0.5125], ["Si", 0.5, 0.6667, 0.5125], ["Si", 0.5, 0.1667, 0.5125], ["Si", 0.6667, 0.5, 0.5125], ["Si", 0.8333, 0.8333, 0.5125], ["Si", 0.6667, 1.0, 0.5125], ["Si", 0.8333, 0.3333, 0.5125], ["Si", 0.0, 0.6667, 0.5125], ["Si", 0.0, 0.1667, 0.5125], ["C", 0.1667, 0.6667, 0.498], ["C", 0.3333, 0.0, 0.498], ["C", 0.1667, 0.1667, 0.498], ["C", 0.3333, 0.5, 0.498], ["C", 0.5, 0.8333, 0.498], ["C", 0.5, 0.3333, 0.498], ["C", 0.6667, 0.6667, 0.498], ["C", 0.8333, 0.0, 0.498], ["C", 0.6667, 0.1667, 0.498], ["C", 0.8333, 0.5, 0.498], ["C", 0.0, 0.8333, 0.498], ["C", 0.0, 0.3333, 0.498], ["Si", 0.1667, 0.6667, 0.4548], ["Si", 0.3333, 0.0, 0.4548], ["Si", 0.1667, 0.1667, 0.4548], ["Si", 0.3333, 0.5, 0.4548], ["Si", 0.5, 0.8333, 0.4548], ["Si", 0.5, 0.3333, 0.4548], ["Si", 0.6667, 0.6667, 0.4548], ["Si", 0.8333, 0.0, 0.4548], ["Si", 0.6667, 0.1667, 0.4548], ["Si", 0.8333, 0.5, 0.4548], ["Si", 0.0, 0.8333, 0.4548], ["Si", 0.0, 0.3333, 0.4548], ["C", 1.0, 0.5, 0.4405], ["C", 0.1667, 0.8333, 0.4405], ["C", 0.0, 0.0, 0.4405], ["C", 0.1667, 0.3333, 0.4405], ["C", 0.3333, 0.6667, 0.4405], ["C", 0.3333, 0.1667, 0.4405], ["C", 0.5, 0.5, 0.4405], ["C", 0.6667, 0.8333, 0.4405], ["C", 0.5, 1.0, 0.4405], ["C", 0.6667, 0.3333, 0.4405], ["C", 0.8333, 0.6667, 0.4405], ["C", 0.8333, 0.1667, 0.4405], ["Si", 1.0, 0.5, 0.3971], ["Si", 0.1667, 0.8333, 0.3971], ["Si", 0.0, 0.0, 0.3971], ["Si", 0.1667, 0.3333, 0.3971], ["Si", 0.3333, 0.6667, 0.3971], ["Si", 0.3333, 0.1667, 0.3971], ["Si", 0.5, 0.5, 0.3971], ["Si", 0.6667, 0.8333, 0.3971], ["Si", 0.5, 1.0, 0.3971], ["Si", 0.6667, 0.3333, 0.3971], ["Si", 0.8333, 0.6667, 0.3971], ["Si", 0.8333, 0.1667, 0.3971], ["C", 0.1667, 0.6667, 0.3826], ["C", 0.3333, 0.0, 0.3826], ["C", 0.1667, 0.1667, 0.3826], ["C", 0.3333, 0.5, 0.3826], ["C", 0.5, 0.8333, 0.3826], ["C", 0.5, 0.3333, 0.3826], ["C", 0.6667, 0.6667, 0.3826], ["C", 0.8333, 0.0, 0.3826], ["C", 0.6667, 0.1667, 0.3826], ["C", 0.8333, 0.5, 0.3826], ["C", 0.0, 0.8333, 0.3826], ["C", 0.0, 0.3333, 0.3826], ["H", 0.1667, 0.6667, 0.3581], ["H", 0.3333, 0.0, 0.3581], ["H", 0.1667, 0.1667, 0.3581], ["H", 0.3333, 0.5, 0.3581], ["H", 0.5, 0.8333, 0.3581], ["H", 0.5, 0.3333, 0.3581], ["H", 0.6667, 0.6667, 0.3581], ["H", 0.8333, 0.0, 0.3581], ["H", 0.6667, 0.1667, 0.3581], ["H", 0.8333, 0.5, 0.3581], ["H", 0.0, 0.8333, 0.3581], ["H", 0.0, 0.3333, 0.3581], ["Si", 0.0044, 0.5037, 0.9998], ["Si", 0.1672, 0.8369, 0.0003], ["Si", 0.9994, 0.0049, 0.9985], ["Si", 0.1664, 0.3357, 0.0009], ["Si", 0.3334, 0.67, 0.0017], ["Si", 0.33, 0.1697, 0.9999], ["Si", 0.4987, 0.5002, 0.9999], ["Si", 0.6604, 0.8311, 0.9989], ["Si", 0.5034, 0.0061, 0.9999], ["Si", 0.6659, 0.3369, 0.9985], ["Si", 0.8345, 0.6679, 0.0001], ["Si", 0.8298, 0.1679, 0.9995], ["C", 0.1666, 0.6706, 0.0151], ["C", 0.3338, 0.0034, 0.0137], ["C", 0.165, 0.1689, 0.0146], ["C", 0.3334, 0.5017, 0.0148], ["C", 0.4999, 0.8374, 0.0145], ["C", 0.4983, 0.3338, 0.0141], ["C", 0.667, 0.6678, 0.0137], ["C", 0.8302, 0.9994, 0.0128], ["C", 0.667, 0.1715, 0.0144], ["C", 0.8353, 0.5016, 0.0137], ["C", 0.9997, 0.8371, 0.0134], ["C", 0.9992, 0.3346, 0.0138], ["Si", 0.1663, 0.6674, 0.0579], ["Si", 0.3336, 0.0006, 0.0574], ["Si", 0.1663, 0.167, 0.0576], ["Si", 0.3335, 0.4998, 0.0578], ["Si", 0.5003, 0.8344, 0.0576], ["Si", 0.4996, 0.333, 0.0573], ["Si", 0.6669, 0.6669, 0.0573], ["Si", 0.8325, 0.9994, 0.0568], ["Si", 0.6666, 0.1677, 0.0574], ["Si", 0.8337, 0.4998, 0.0572], ["Si", 0.9997, 0.834, 0.0572], ["Si", 0.9995, 0.3335, 0.0574], ["C", 0.1667, 0.5, 0.072], ["C", 0.3333, 0.8333, 0.072], ["C", 0.1667, 1.0, 0.072], ["C", 0.3333, 0.3333, 0.072], ["C", 0.5, 0.6667, 0.072], ["C", 0.5, 0.1667, 0.072], ["C", 0.6667, 0.5, 0.072], ["C", 0.8333, 0.8333, 0.072], ["C", 0.6667, 1.0, 0.072], ["C", 0.8333, 0.3333, 0.072], ["C", 0.0, 0.6667, 0.072], ["C", 0.0, 0.1667, 0.072], ["Si", 0.1667, 0.5, 0.1154], ["Si", 0.3333, 0.8333, 0.1154], ["Si", 0.1667, 1.0, 0.1154], ["Si", 0.3333, 0.3333, 0.1154], ["Si", 0.5, 0.6667, 0.1154], ["Si", 0.5, 0.1667, 0.1154], ["Si", 0.6667, 0.5, 0.1154], ["Si", 0.8333, 0.8333, 0.1154], ["Si", 0.6667, 1.0, 0.1154], ["Si", 0.8333, 0.3333, 0.1154], ["Si", 0.0, 0.6667, 0.1154], ["Si", 0.0, 0.1667, 0.1154], ["C", 0.1667, 0.6667, 0.1298], ["C", 0.3333, 0.0, 0.1298], ["C", 0.1667, 0.1667, 0.1298], ["C", 0.3333, 0.5, 0.1298], ["C", 0.5, 0.8333, 0.1298], ["C", 0.5, 0.3333, 0.1298], ["C", 0.6667, 0.6667, 0.1298], ["C", 0.8333, 0.0, 0.1298], ["C", 0.6667, 0.1667, 0.1298], ["C", 0.8333, 0.5, 0.1298], ["C", 0.0, 0.8333, 0.1298], ["C", 0.0, 0.3333, 0.1298], ["Si", 0.1667, 0.6667, 0.1731], ["Si", 0.3333, 0.0, 0.1731], ["Si", 0.1667, 0.1667, 0.1731], ["Si", 0.3333, 0.5, 0.1731], ["Si", 0.5, 0.8333, 0.1731], ["Si", 0.5, 0.3333, 0.1731], ["Si", 0.6667, 0.6667, 0.1731], ["Si", 0.8333, 0.0, 0.1731], ["Si", 0.6667, 0.1667, 0.1731], ["Si", 0.8333, 0.5, 0.1731], ["Si", 0.0, 0.8333, 0.1731], ["Si", 0.0, 0.3333, 0.1731], ["C", 1.0, 0.5, 0.1873], ["C", 0.1667, 0.8333, 0.1873], ["C", 0.0, 0.0, 0.1873], ["C", 0.1667, 0.3333, 0.1873], ["C", 0.3333, 0.6667, 0.1873], ["C", 0.3333, 0.1667, 0.1873], ["C", 0.5, 0.5, 0.1873], ["C", 0.6667, 0.8333, 0.1873], ["C", 0.5, 1.0, 0.1873], ["C", 0.6667, 0.3333, 0.1873], ["C", 0.8333, 0.6667, 0.1873], ["C", 0.8333, 0.1667, 0.1873], ["Si", 1.0, 0.5, 0.2307], ["Si", 0.1667, 0.8333, 0.2307], ["Si", 0.0, 0.0, 0.2307], ["Si", 0.1667, 0.3333, 0.2307], ["Si", 0.3333, 0.6667, 0.2307], ["Si", 0.3333, 0.1667, 0.2307], ["Si", 0.5, 0.5, 0.2307], ["Si", 0.6667, 0.8333, 0.2307], ["Si", 0.5, 1.0, 0.2307], ["Si", 0.6667, 0.3333, 0.2307], ["Si", 0.8333, 0.6667, 0.2307], ["Si", 0.8333, 0.1667, 0.2307], ["C", 0.1667, 0.6667, 0.2452], ["C", 0.3333, 0.0, 0.2452], ["C", 0.1667, 0.1667, 0.2452], ["C", 0.3333, 0.5, 0.2452], ["C", 0.5, 0.8333, 0.2452], ["C", 0.5, 0.3333, 0.2452], ["C", 0.6667, 0.6667, 0.2452], ["C", 0.8333, 0.0, 0.2452], ["C", 0.6667, 0.1667, 0.2452], ["C", 0.8333, 0.5, 0.2452], ["C", 0.0, 0.8333, 0.2452], ["C", 0.0, 0.3333, 0.2452], ["H", 0.1667, 0.6667, 0.2697], ["H", 0.3333, 0.0, 0.2697], ["H", 0.1667, 0.1667, 0.2697], ["H", 0.3333, 0.5, 0.2697], ["H", 0.5, 0.8333, 0.2697], ["H", 0.5, 0.3333, 0.2697], ["H", 0.6667, 0.6667, 0.2697], ["H", 0.8333, 0.0, 0.2697], ["H", 0.6667, 0.1667, 0.2697], ["H", 0.8333, 0.5, 0.2697], ["H", 0.0, 0.8333, 0.2697], ["H", 0.0, 0.3333, 0.2697], ["O", 0.9981, 0.5185, 0.7812], ["O", 0.5341, 0.1637, 0.9109], ["O", 0.4673, 0.174, 0.8346], ["Hf", 0.1318, 0.6359, 0.6985], ["O", 0.3264, 0.6622, 0.9649], ["O", 0.8389, 0.6713, 0.6654], ["O", 0.3371, 0.0542, 0.7149], ["O", 0.1666, 0.8399, 0.9619], ["O", 0.0544, 0.7487, 0.7172], ["O", 0.2205, 0.9167, 0.8469], ["O", 0.2434, 0.0841, 0.9045], ["Hf", 0.0176, 0.3644, 0.7573], ["O", 0.6538, 0.0894, 0.7123], ["O", 0.1745, 0.33, 0.667], ["Hf", 0.9341, 0.1698, 0.8666], ["O", 0.7755, 0.0015, 0.8478], ["Hf", 0.6057, 0.8561, 0.8295], ["Hf", 0.3964, 0.5041, 0.8742], ["O", 0.3292, 0.1409, 0.6625], ["O", 0.4605, 0.428, 0.7387], ["O", 0.3336, 0.3807, 0.836], ["O", 0.1971, 0.5275, 0.7304], ["Hf", 0.9105, 0.4475, 0.8762], ["O", 0.0132, 0.0246, 0.9612], ["Si", 0.3291, 0.0071, 0.6804], ["Hf", 0.5935, 0.625, 0.7616], ["O", 0.6874, 0.7652, 0.798], ["O", 0.0566, 0.7956, 0.8972], ["O", 0.8061, 0.2616, 0.7699], ["Hf", 0.2419, 0.7622, 0.8732], ["O", 0.0312, 0.5205, 0.9617], ["O", 0.7347, 0.2349, 0.8726], ["Hf", 0.7902, 0.4628, 0.7598], ["O", 0.9091, 0.8091, 0.844], ["O", 0.3123, 0.1621, 0.9617], ["Hf", 0.2158, 0.5169, 0.9344], ["O", 0.9237, 0.2748, 0.906], ["O", 0.0002, 0.0658, 0.8957], ["Hf", 0.3712, 0.2097, 0.7473], ["O", 0.4404, 0.8742, 0.8495], ["Hf", 0.0067, 0.6713, 0.9345], ["O", 0.6041, 0.2891, 0.7456], ["Si", 0.2071, 0.2644, 0.8136], ["O", 0.27, 0.7506, 0.7961], ["O", 0.1057, 0.5781, 0.9045], ["O", 0.9534, 0.2412, 0.7199], ["Hf", 0.6082, 0.0947, 0.7594], ["O", 0.5842, 0.997, 0.8011], ["O", 0.1922, 0.8501, 0.6655], ["O", 0.3206, 0.6505, 0.6681], ["O", 0.3287, 0.8527, 0.9113], ["O", 0.8603, 0.1702, 0.6647], ["Hf", 0.1478, 0.1702, 0.9309], ["O", 0.6639, 0.35, 0.9613], ["O", 0.0886, 0.1419, 0.8375], ["Hf", 0.6481, 0.5056, 0.9328], ["O", 0.6853, 0.5237, 0.79], ["O", 0.41, 0.6014, 0.78], ["O", 0.2329, 0.3713, 0.9047], ["O", 0.0028, 0.9865, 0.6644], ["Hf", 0.7123, 0.1434, 0.9244], ["Hf", 0.8971, 0.776, 0.705], ["Hf", 0.3565, 0.4628, 0.7014], ["O", 0.1686, 0.3392, 0.9624], ["O", 0.9988, 0.4907, 0.6656], ["O", 0.0462, 0.6182, 0.847], ["O", 0.5012, 0.6679, 0.7191], ["O", 0.9147, 0.4588, 0.7228], ["O", 0.1295, 0.3502, 0.7944], ["Hf", 0.1369, 0.5405, 0.8196], ["O", 0.2255, 0.2426, 0.7185], ["Hf", 0.3502, 0.7195, 0.7577], ["Hf", 0.7359, 0.641, 0.8314], ["O", 0.4084, 0.0567, 0.7723], ["O", 0.5101, 0.023, 0.9622], ["Hf", 0.0344, 0.1384, 0.6965], ["O", 0.5027, 0.4974, 0.9626], ["O", 0.8271, 0.5059, 0.9122], ["O", 0.6571, 0.8474, 0.6667], ["O", 0.3286, 0.799, 0.7145], ["Hf", 0.0731, 0.9516, 0.8692], ["Hf", 0.5719, 0.2776, 0.8702], ["O", 0.4678, 0.9875, 0.6659], ["O", 0.2827, 0.599, 0.8544], ["Hf", 0.5343, 0.8656, 0.6998], ["Si", 0.602, 0.78, 0.9255], ["O", 0.7418, 0.4705, 0.8525], ["O", 0.8419, 0.6589, 0.9618], ["O", 0.4825, 0.4842, 0.6669], ["O", 0.6819, 0.3203, 0.6657], ["O", 0.6559, 0.9438, 0.9117], ["O", 0.5537, 0.8828, 0.7483], ["O", 0.2642, 0.2041, 0.786], ["O", 0.6921, 0.7008, 0.9158], ["Hf", 0.8036, 0.2819, 0.694], ["Hf", 0.3872, 0.9803, 0.8166], ["O", 0.7664, 0.6281, 0.7358], ["O", 0.5179, 0.4148, 0.8937], ["O", 0.0018, 0.3606, 0.8454], ["O", 0.9307, 0.9616, 0.7218], ["O", 0.5818, 0.6653, 0.8524], ["Hf", 0.3534, 0.0192, 0.9341], ["O", 0.8188, 0.1677, 0.9625], ["O", 0.4333, 0.654, 0.9122], ["O", 0.6323, 0.8135, 0.9621]]}, "definitions": "The barrier for holes is the channel's valence edge less the insulator's, and that for electrons is the insulator's conduction edge less the channel's. By our own rule, the glass's valence edge passes over one filled level for every 20 anions, which in oxides usually puts it 0.2 to 0.7 eV under the highest, and with nitrogen can put it further. Its conduction edge passes over up to as many empty levels that are spread over fewer than ten atoms.", "run_times": ["r²SCAN and HSE06 on the channel's crystal (8 atoms): 8 s on 16 vCPUs (Intel Xeon).", "melt, quench and vibrations of the glass with PET-MAD, 6 runs (99 atoms): 1,576 to 2,757 s each on 4 vCPUs (AMD EPYC).", "r²SCAN relaxation of the glass in the DFT code, 6 runs (99 atoms): 158 to 299 s each on 16 vCPUs (AMD EPYC, Intel Xeon).", "levels of the glass in the DFT code, once with HSE06 and twice with dielectric-dependent PBE0, 6 runs (99 atoms): 419 to 753 s each on 16 vCPUs (AMD EPYC, Intel Xeon).", "melt and quench of the insulator on the channel with PET-MAD, 10 runs (273 atoms): 605 to 1,688 s each on 16 vCPUs (AMD EPYC, Intel Xeon).", "r²SCAN relaxation of the stack in the DFT code, 10 runs (369 atoms): 255 to 599 s each on 16 vCPUs (Intel Xeon)."]}